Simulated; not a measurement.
{"material": "amorphous C₇₆Si₂₄ at 2.857 g/cm³", "family": "covalent amorphous films", "design": {"base": "C", "second": "Si", "second_percent": 24, "third": null, "third_percent": 0, "fourth": null, "fourth_percent": 0, "packing": 99}, "method": "VASP, version 6.6.1. Learned potentials (NEP89, and with Si also a NEP fitted to PBEsol) cool six melts of 100 to 155 atoms at the design's density, with springs that keep H₂, N₂ and O₂ from forming, and with Si also keep O from bonding to C or H. Each melt is cooled at four rates, and PET-MAD anneals the lowest in energy of those with no crystallites or stacked layers, so a design can end amorphous only because it was cooled faster. r²SCAN+rVV10 (PAW, one k-point) relaxes each glass's atoms at 0 K, and gives its stresses under strains of 1.5%, in which the potential proposes how the ions follow. Directions in which it slides are pinned, which can raise a modulus and lower κ, and a cell over 1.6 times as stiff as the median is left out. On four cells, r²SCAN gives the spectrum of independent electrons, whose empty bands are raised by HSE06's shift, and a finite field gives ε∞ and the Born charges, for κ. Where those miss their sum rule by over 0.015 e an atom the field is run again, and one that stays over 0.1 is left out. The index is from that ε∞, with the spectrum's dispersion. A cell has no ε∞ where its r²SCAN gap at the field's one k-point is under 0.25 eV, or where ε∞ differs by over 1.4 times between axes, is over 20, or lies far above its own spectrum's sum. Each cell's numbers of atoms are rounded so that it has an even number of electrons. The random starts are fixed, so a design always gives the same cells, and designs a point or two apart often share some.", "check_against_measurements": {"summary": "Against measurements on deposited films, at their measured densities, this method's mean error, and its root-mean-square error in a change, were: Young's modulus 15% high and 31% (9 cases, and 4 with no value); index 31% high and 76% (10 cases, and 7 with no value); dielectric constant κ 4% low and 23% (13 cases, and 1 with no value). Over amorphous materials of all sorts, they were 1% high and 2% for 50 bond lengths, and 1% high and 13% for 53 coordination numbers. The index did no better than predicting no change. No formation energy or thermal conductivity was compared.", "properties": {"Young's modulus": {"bar": "missed, with an error in a change of 31%, against a bar of 22% and 143% for predicting no change", "least_change_taken_as_resolved": "37%"}, "dielectric constant κ": {"bar": "missed, with an error in a change of 23%, against a bar of 15% and 40% for predicting no change", "least_change_taken_as_resolved": "27%"}, "mean bond length": {"bar": "missed, with an error in a change of 2.7% among films, against a bar of 2% and 22% for predicting no change", "least_change_taken_as_resolved": "4%"}, "mean coordination number": {"bar": "missed, with an error in a change of 13% (15% among films), against a bar of 10% and 69% for predicting no change", "least_change_taken_as_resolved": "17%"}}, "failed": {"refractive index": "an error in a change of 76%, against a bar of 3.5% and 18% for predicting no change"}}, "no_result": "Too few cells gave a relaxed glass. 4 of the 6 melts ended with crystallites or stacked layers, and are left out. Cell 1 gave no response to a field. Its ε∞ was very uneven or far too large, as a level in the gap can make it, and is left out.", "run_times": ["melt and quenches on learned NEPs in LAMMPS, and an anneal on PET-MAD-S 1.6, 6 runs (100 atoms): 3,163 to 4,378 s each on 4 vCPUs (Intel Xeon).", "r²SCAN+rVV10 relaxation in VASP, 2 runs (100 atoms): 254 to 397 s each on 16 vCPUs (AMD EPYC, Intel Xeon).", "r²SCAN response to a field in VASP (100 atoms): 1,235 s on 16 vCPUs (AMD EPYC).", "r²SCAN+rVV10 force constants in VASP (100 atoms): 311 s on 16 vCPUs (AMD EPYC).", "r²SCAN+rVV10 elastic constants in VASP, 2 runs (100 atoms): 742 to 951 s each on 16 vCPUs (AMD EPYC).", "HSE06 levels in VASP (100 atoms): 83 s on 16 vCPUs (Intel Xeon).", "r²SCAN optical spectrum in VASP (100 atoms): 359 s on 16 vCPUs (AMD EPYC)."]}